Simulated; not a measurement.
{"formula": "SrGaAlTe4", "space_group": "P4/nbm", "property": "electronic permittivity and Born charges", "method": {"name": "HSE06 perturbation theory, with the ions held, on the structure from r²SCAN+rVV10", "program": "dft", "known_error": "In our tests of HSE06 on 19 crystals without moments, the electronic permittivity was typically 2% from the measured one, and at worst 35% too low."}, "notes": ["The indices and the reflectance, at normal incidence, hold well below the gap and above the vibrations, and the polarisability is by Clausius and Mossotti's relation. A single permittivity is a mean over directions, and the single index and the reflectance follow from the mean electronic permittivity. The principal indices are listed lowest first, and the birefringence is their spread.", "Tensors have x along a and y in the plane of a and b, and a Born tensor is that of the atom at its site's listed position, with a row for each direction of the field.", "The structure's stability wasn't tested in HSE06.", "The values leave out spin–orbit coupling.", "The remaining notes are on the crystal's structure and ground state.", "Without spin–orbit coupling, a narrow gap in r²SCAN+rVV10 of a compound of Sb, Te, Hg or Tl can be too wide as well as too narrow.", "With spin–orbit coupling a gap in r²SCAN+rVV10 is usually too narrow, so it needn't be nearer the real one than the gap without."], "caution": "Some of these results are doubtful; see the notes after them.", "structure": {"origin_choice": 2, "cell": {"a": 8.263, "c": 6.711}, "sites": [["Sr", "2a", 0.25, 0.25, 0], ["Ga", "2c", 0.75, 0.25, 0], ["Al", "2d", 0.75, 0.25, 0.5], ["Te", "8m", 0.076, 0.924, 0.2503]], "relaxed_in": "r²SCAN+rVV10", "starting_structure": "a calculated one, made by putting other elements into a structure from the Materials Project or the Crystallography Open Database and relaxing it with the learned potential PET-OMat"}, "values": {"electronic_permittivity": 7.11, "refractive_index": 2.67, "principal_refractive_indices": [2.554, 2.554, 2.876], "birefringence": 0.322, "reflectance_below_the_gap": 0.207, "electronic_polarisability_Å3_per_formula_unit": 36.7, "electronic_permittivity_tensor": [[6.53, 0, 0], [0, 6.53, 0], [0, 0, 8.27]], "born_charges_e": [{"site": "Sr", "mean": 2.57, "tensor": [[2.99, 0, 0], [0, 2.99, 0], [0, 0, 1.73]]}, {"site": "Ga", "mean": 2.47, "tensor": [[2.24, 0, 0], [0, 2.24, 0], [0, 0, 2.94]]}, {"site": "Al", "mean": 2.73, "tensor": [[2.03, 0, 0], [0, 2.03, 0], [0, 0, 4.13]]}, {"site": "Te", "mean": -1.94, "tensor": [[-1.81, 0.24, -0.15], [0.24, -1.81, 0.15], [-0.13, 0.13, -2.2]]}]}, "ground_state": {"method": "r²SCAN+rVV10", "program": "dft", "energy_above_hull_meV_per_atom": 1, "magnetic_order": "none"}, "notes_on_the_results": {"notes": ["Those differ slightly, which adds to the error of any difference between the runs, and can by itself fail a check.", "The field's first k-mesh was too coarse, so HSE06's response is from a finer one.", "Where the gap without exact exchange is narrow or closed, as it is here, HSE06's electronic permittivity can be far off."]}, "run_times": {"this_property": ["HSE06 single point (14 atoms, 16 k-points): 22 s on 16 vCPUs (Intel Xeon).", "HSE06 DFPT permittivity and Born charges with their ground state (14 atoms, 16 k-points): 7.8 min on 32 vCPUs (Intel Xeon).", "r²SCAN DFPT permittivity and Born charges with their ground state (14 atoms, 16 k-points): 91 s on 16 vCPUs (Intel Xeon).", "r²SCAN DFPT permittivity and Born charges with their ground state (14 atoms, 54 k-points, 250-point k-mesh for the density and further k-points of its own for the field's response): 87 s on 16 vCPUs (AMD EPYC).", "HSE06 DFPT permittivity and Born charges with their ground state (14 atoms, 108 k-points, further k-points of its own for the field's response): 6.1 min on 32 vCPUs (Intel Xeon).", "Together these used 8.3 vCPU-hours."]}}